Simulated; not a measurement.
{"formula": "La12Co5Ga", "space_group": "C2/m", "property": "Bader charges", "method": {"name": "r²SCAN, with Bader's analysis of the density", "program": "our DFT code", "known_error": "In our tests on over 100 crystals, our DFT code's and VASP's mean charges of an element differed by 0.01 e in the median, and by about 0.3 e at most, in perchlorates, where our DFT code's match a calculation with all the electrons."}, "notes": ["Sites are numbered by element in the order of the structure's list, and are given only where an element's atoms differ by 0.05 e or more.", "A Bader charge is not an oxidation state: in a salt it's usually smaller, and in an alloy it also counts how the atoms share the space.", "Our own script averages the atoms' charges, and gives any maximum of the density on a bond between two like atoms of a non-metal or metalloid to those atoms.", "Electrons between the atoms, as in an electride, count as an atom's unless the density has a maximum there.", "The remaining notes are on the crystal's structure and ground state.", "r²SCAN puts the magnetic metals Cr, Fe and Co too low in energy beside many of their compounds, so one that has been made can seem unstable, most of all where that element is among its competing phases.", "r²SCAN can give a metal moments that are too large, or that the real one lacks, and can choose the wrong order."], "caution": "The crystal's structure or ground state is in some doubt; see the notes after the results.", "structure": {"cell": {"a": 13.896, "b": 9.994, "c": 9.557, "beta": 131.55}, "sites": [["La", "4i", 0.3134, 0, 0.6253], ["La", "4i", 0.3528, 0, 0.0315], ["La", "8j", 0.003, 0.1732, 0.6993], ["La", "8j", 0.2146, 0.1888, 0.2092], ["Co", "2a", 0, 0, 0], ["Co", "4g", 0, 0.3075, 0], ["Co", "4i", 0.1419, 0, 0.634], ["Ga", "2d", 0, 0.5, 0.5]], "relaxed_in": "r²SCAN", "starting_structure": "a calculated one from the Alexandria database"}, "values": {"mean_charges_e": {"La": 0.74, "Co": -1.43, "Ga": -1.75}, "charges_of_unlike_sites_e": {"La1": 0.71, "La2": 0.85, "La3": 0.89, "La4": 0.56, "Co1": -1.44, "Co2": -1.39, "Co3": -1.46}, "mean_basin_volumes_Å3": {"La": 28.5, "Co": 23.2, "Ga": 38.6}}, "ground_state": {"method": "r²SCAN", "program": "our DFT code", "energy_above_hull_meV_per_atom": 46, "magnetic_order": "antiferromagnetic", "kind_of_order_is_decided_in_this_method": false}, "notes_on_the_results": {"notes": ["The remaining notes are on the crystal's structure and ground state.", "The crystal's relaxation began in space group Immm with 18 atoms in the primitive cell, and didn't keep that symmetry.", "The magnetic order is undecided, since the lowest states are too close to rank with confidence."]}, "run_times": {"this_property": ["Our DFT code, r²SCAN single point with Bader charges (36 atoms, 96 k-points, spin-polarised): 6.0 min on 16 vCPUs (AMD EPYC)."]}}